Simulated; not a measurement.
{"formula": "In2Sn3Br8", "space_group": "C2/m", "property": "band gap", "method": {"name": "HSE06, without phonons or spin–orbit coupling, but for the values that name the coupling", "program": "dft", "known_error": "In our tests on 31 oxides and halides of Zn, Cd, Ga, In, Ge, Sn or Sb, HSE06's gap was nearly always narrower than the measured one, by 0.55 eV on average."}, "notes": ["HSE06's band edges were sought on its k-mesh, at points where the ground state's bands lie at or near their edges, and where its own levels pointed to a narrower gap. So a place that symmetry doesn't fix is usually taken from those bands, and is only rough.", "The change that spin–orbit coupling makes to the gap is from HSE06 made self-consistent with it.", "Coordinates of k are in the reciprocal axes of the conventional cell."], "caution": "The crystal's structure or ground state is in some doubt; see the notes after the results.", "values": {"band_gap_eV": 2.17, "gap_type": "direct", "valence_top_at": "near k = (0, 0.12, 0)", "conduction_bottom_at": "near k = (0, 0.12, 0)", "least_direct_gap_eV": 2.17, "band_gap_with_spin_orbit_eV": 2.12, "least_direct_gap_with_spin_orbit_eV": 2.12}, "structure": {"cell": {"a": 14.432, "b": 7.937, "c": 8.073, "beta": 89.76}, "sites": [["In", "4i", 0.2804, 0, 0.9772], ["Sn", "2a", 0, 0, 0], ["Sn", "4h", 0, 0.2368, 0.5], ["Br", "4i", 0.1395, 0, 0.2725], ["Br", "4i", 0.3849, 0, 0.6076], ["Br", "8j", 0.1091, 0.2517, 0.8068]], "relaxed_in": "r²SCAN+rVV10", "starting_structure": "a calculated one from the Alexandria database"}, "ground_state": {"method": "r²SCAN+rVV10", "program": "dft", "energy_above_hull_meV_per_atom": 72, "band_gap_eV": 1.81, "band_gap_with_spin_orbit_eV": 1.76, "magnetic_order": "none"}, "notes_on_the_results": {"notes": ["The remaining notes are on the crystal's structure and ground state.", "The crystal's relaxation moved far from the starting structure."]}, "run_times": {"this_property": ["HSE06 single point with band energies, 2 runs (13 atoms): 21 s (9 k-points, bands at 2 k-points) and 40 s (3×3×3 k-mesh, bands at 7 k-points) on 16 vCPUs (Intel Xeon).", "HSE06+SOC single point with band energies (13 atoms, 9 k-points, bands at 2 k-points): 1.7 min on 16 vCPUs (Intel Xeon).", "Together these used 43 vCPU-minutes."]}}